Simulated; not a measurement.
{"formula": "IrPS", "space_group": "P2_13", "property": "point defect", "of": {"defect": "O on S's site"}, "method": {"name": "r²SCAN supercell at one k-point, searched from several starting structures in PBEsol, corrected for its size, and set against HSE06's band edges", "program": "VASP 6.6.1, with our DFT code for the band edges and the permittivity, and pydefect 0.10.1 for the correction"}, "notes": ["O₂ is taken as no richer than at 1000 K and 1 bar, and all else is at 0 K.", "The remaining notes are on the crystal's structure and ground state.", "The gap in r²SCAN is typically 20 to 30% too narrow, by our tests."], "caution": "Some of these results are doubtful; see the notes after them.", "structure": {"cell": {"a": 5.667}, "sites": [["Ir", "4a", 0.2562, 0.2562, 0.2562], ["P", "4a", 0.8616, 0.8616, 0.8616], ["S", "4a", 0.64, 0.64, 0.64]], "relaxed_in": "r²SCAN", "starting_structure": "a calculated one from the Materials Project"}, "values": {"host_band_gap_eV": 2.71, "stable_charges": [0], "transition_levels": [], "formation_energy_with_fermi_level_at_valence_band_top_eV": {"0": 0.92, "-1": 3.69}, "formation_energy_with_fermi_level_in_mid_gap_eV": 0.92, "growth_for_these_energies": {"favours_the_defect": "most", "chemical_potentials_from_elements_at_0_K_eV": {"O": -2.49, "S": -1.31}, "in_equilibrium_with": ["solid IrP₂ from the Materials Project", "solid Ir₂P from the Materials Project", "solid P₂O₅ from the Materials Project"]}}, "ground_state": {"method": "r²SCAN", "program": "our DFT code", "energy_above_hull_meV_per_atom": 14, "magnetic_order": "none"}, "notes_on_the_results": {"notes": ["Charges from +2 to −2 were calculated, in a supercell of 48 atoms whose images lie 9.8 Å apart. There, at one mean-value k-point, away from Γ, VASP relaxed 17 defect structures with PBEsol, and then, with r²SCAN, the best at each charge that the defect held. A relaxation stops, often at its first step in the second functional, once it is predicted to gain under 4 meV more in the first or 8 meV in the second, and that gain is counted. One that runs out of steps may have up to 50 meV left. The size correction (after Kumagai and Oba) uses a static permittivity of 15.6.", "Aligned by the mean electrostatic potential, HSE06's valence-band top lies 0.39 eV below r²SCAN's, and its conduction-band bottom 0.19 eV above r²SCAN's, whose gap is 2.13 eV with the supercell's settings. These values leave out spin–orbit coupling, which narrows the ground state's gap by 0.06 eV. Unless it is said below, a deep level stays put while those edges move, so its depth changes by that edge's shift.", "The defect is neutral at every Fermi level, with no level in the gap. No negative state was found to be stable in the gap (though the crossing (0/−1) lies only 0.06 eV inside the conduction band).", "At a charge of 0, it has 1 P at 1.71 Å and 3 Ir at 2.45 to 2.51 Å, where S had 1 P at 2.18 Å and 3 Ir at 2.41 Å, and lies 0.3 Å off the site.", "With the Fermi level at the valence-band top, the formation energy is 4.90 eV at a charge of +2. By these runs that charge is never stable, and in a larger cell the defect may not keep it.", "At a charge of −1, where it isn't stable, the last carriers may be the band's own, which only so small a cell holds near the defect. An electron that might trap itself beside it wasn't sought. Only the nearest neighbours are listed, so longer bonds may be left out. In such a compound of Ir, HSE06's gap may be too wide as well as too narrow, and the levels' depths err with it. The edges' error also passes into the formation energies of charged states, and of those with a shallow or localised carrier.", "The remaining notes are on the crystal's structure and ground state.", "The crystal lies 14 meV per atom above another structure of this formula, one built by analogy with a form of IrSbS, in space group Pca2_1."], "on_the_method": {"known_error": "This sort of defect wasn't checked systematically, but donors' levels deeper than 0.1 eV were 0.4 eV from measured ones on average, and anion vacancies' 0.6 eV; formation energies were 0.5 eV off for Schottky and Frenkel pairs, nearly all in halides, and a like calculation of neutral oxygen vacancies was 0.8 eV off."}}, "run_times": {"this_property": ["Our DFT code, r²SCAN single point (12 atoms, 54 k-points): 9 s on 4 vCPUs (Intel Xeon).", "Our DFT code, HSE06 single point with band energies (12 atoms, 54 k-points, bands at 5 k-points): 49 s on 16 vCPUs (AMD EPYC).", "Our DFT code, r²SCAN single point with band energies (12 atoms, 5×5×5 k-mesh, bands at 4 k-points): 8 s on 4 vCPUs (Intel Xeon).", "Our DFT code, r²SCAN DFPT Γ-point phonons, permittivity and Born charges with their ground state (12 atoms, 5×5×5 k-mesh, further k-points of its own for the field's response): 25 s on 16 vCPUs (AMD EPYC).", "pydefect, finite-size charge corrections, 15 runs: 2 s each on 4 vCPUs (AMD EPYC), summing to 30 s.", "Its runs, timed or not, include those on the perfect crystal, and any on an element, but not those behind its hull of competing phases."]}}